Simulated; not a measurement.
{"formula": "Sc5Rh2In4", "space_group": "Pbam", "property": "relaxed structure and formation energy", "method": {"name": "r²SCAN", "program": "dft", "known_error": "On alloys and other crystals with few anions or none in our tests, it missed measured formation enthalpies by 0.05 eV per atom and volumes by 1.5% on average. Its competing phases and elements may have used one too. Put on one zero, their energies agreed within 0.13 meV per atom in nine of ten, but about one magnetic run in fifty ended in another state."}, "notes": ["A learned potential took the relaxation's first steps, and DFT finished it. No distortion of lower symmetry was looked for, except any that an order of spins or orbitals brings, so the crystal may be unstable against one.", "The hull is built from a list of measured and predicted phases of these elements, in the same method. Most of those were relaxed by a learned potential and then loosely by DFT, which in a few left the potential's cell as it was.", "In our tests the cohesive energies of 22 transition metals missed by 0.4 eV per atom on average, and a compound carries its elements' errors in proportion.", "The states at the Fermi level are averaged over about 0.1 eV.", "A label such as Sc1 counts that element's sites, in the structure's order.", "The formation energy is relative to hcp Sc (ferromagnetic in r²SCAN, unlike the real metal; the moments lower it by about 40 meV per atom), fcc Rh and tetragonal In.", "Our list of phases has no other structure of this formula, so none was compared."], "values": {"formation_energy_eV_per_atom": -0.769, "energy_above_hull_meV_per_atom": 0, "cohesive_energy_eV_per_atom": 4.46, "band_gap_eV": 0.0, "states_at_fermi_level_per_eV_per_atom": 0.45, "unenhanced_sommerfeld_coefficient_mJ_per_K2_per_mol_of_atoms": 1.07, "density_g_per_cm3": 6.56, "volume_Å3_per_atom": 20.47, "magnetic_order": "none", "dimensions_of_bonding": 3, "is_polar": false, "nearest_neighbours_Å": {"Sc–Rh": 2.61, "Rh–In": 2.86, "Sc–In": 3.03}, "neighbours": {"Sc1": "8 In (4 at 3.06 and 4 at 3.16 Å) and 4 Sc (2 at 3.25 and 2 at 3.35 Å) [cuboctahedron]", "Sc2": "2 Rh at 2.61 Å (80° apart), 6 In (2 at 3.03, 2 at 3.10 and 2 at 3.23 Å) and 5 Sc at 3.25 to 3.57 Å", "Sc3": "4 Rh (2 at 2.77 and 2 at 2.80 Å), 6 In (2 at 3.12, 2 at 3.19 and 2 at 3.25 Å) and 3 Sc (2 at 3.35 and 1 at 3.53 Å)", "Rh": "6 Sc (2 at 2.61, 2 at 2.77 and 2 at 2.80 Å) and 3 In (1 at 2.86, 1 at 2.89 and 1 at 3.12 Å)", "In1": "2 Rh at 2.86 and 3.12 Å, 8 Sc at 3.10 to 3.25 Å and 3 In (1 at 3.15 and 2 at 3.35 Å)", "In2": "1 Rh at 2.89 Å, 8 Sc at 3.03 to 3.23 Å and 3 In (1 at 3.15 and 2 at 3.35 Å) [distorted anticuboctahedron]"}, "shortest_distances_of_other_pairs_Å": {"Rh–Rh": 3.35}, "lowest_mixture_of_other_formulas": [{"formula": "Sc11Rh4In9", "space_group": "Cmmm", "share_of_atoms": 0.955, "formation_energy_eV_per_atom": -0.753, "structure_is_from": "Alexandria"}, {"formula": "Sc3Rh4In", "space_group": "Im-3m", "share_of_atoms": 0.045, "formation_energy_eV_per_atom": -1.007, "structure_is_from": "our own calculations"}], "energy_above_that_mixture_meV_per_atom": -4}, "structure": {"cell": {"a": 7.665, "b": 17.56, "c": 3.345}, "sites": [["Sc", "2a", 0, 0, 0], ["Sc", "4g", 0.1241, 0.4138, 0], ["Sc", "4g", 0.2436, 0.7212, 0], ["Rh", "4h", 0.0381, 0.306, 0.5], ["In", "4h", 0.0678, 0.8504, 0.5], ["In", "4h", 0.2033, 0.5672, 0.5]], "relaxed_in": "r²SCAN", "before_relaxation": {"source": "a calculated one from the Materials Project", "space_group": "Pbam", "cell": {"a": 7.709, "b": 17.645, "c": 3.318}, "sites": [["Sc", "2a", 0, 0, 0], ["Sc", "4g", 0.1251, 0.4143, 0], ["Sc", "4g", 0.2452, 0.7209, 0], ["Rh", "4h", 0.0364, 0.3058, 0.5], ["In", "4h", 0.0688, 0.8501, 0.5], ["In", "4h", 0.2033, 0.5673, 0.5]]}}, "notes_on_the_results": {"notes": ["The relaxed crystal is itself among the listed phases, one from the Materials Project, and the Materials Project or the COD lists a sample in its space group.", "No lower state came from starting with parallel or opposed spins. The first, coarse run had moments, which died in the relaxation."]}, "run_times": {"relaxation_and_ground_state": ["r²SCAN single point, 4 runs (22 atoms): from 14 s (72 k-points, light settings) to 42 s (20 k-points, spin-polarised) on 4 vCPUs (AMD EPYC), summing to 1.9 min.", "r²SCAN single point, 8 runs: from 14 s (22 atoms, 72 k-points, spin-polarised, light settings) to 89 s (44 atoms, 36 k-points, spin-polarised, light settings) on 16 vCPUs (AMD EPYC), summing to 4.7 min.", "r²SCAN relaxation, 3 runs (22 atoms): from 30 s (200 k-points, 4 steps) to 66 s (96 k-points, spin-polarised, 5 steps) on 16 vCPUs (AMD EPYC), summing to 2.6 min.", "r²SCAN single point with band energies (22 atoms, 112 k-points, bands at 126 k-points): 33 s on 16 vCPUs (AMD EPYC).", "Together these used 2.2 vCPU-hours."]}}